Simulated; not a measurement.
{"material": "amorphous Zr₅₄Hf₄₆ oxide", "family": "amorphous high-κ oxides", "design": {"base": "Hf", "second": "Zr", "second_percent": 54, "third": null, "third_percent": 0, "fourth": null, "fourth_percent": 0, "nitrogen": 0}, "nominal_atomic_percent": {"Hf": 15.33, "O": 66.67, "Zr": 18.0}, "method": "One cell of this glass, which learned potentials quenched from the melt and DFT then relaxed. One cell's values scatter about the glass's. Springs kept the hot anions from pairing. So fast a quench leaves more disorder than a real glass has, and the composition may really crystallise or unmix. VASP then calculated the cells in r²SCAN+rVV10 at one k-point, without spin. A learned potential proposes how the ions follow a strain or a field, and directions in which it slides are pinned. That can leave one cell's modulus a fifth too high. The moduli are Voigt's averages, an upper bound. Neighbours are counted within 1.32 times the cation's usual distance to its three nearest anions, and their means are over the cations. The mean bond length averages each kind of bond's median. The formation energy is from the elements' crystals and molecules, with no correction. The electrons' responses are plain r²SCAN's. The spectrum is of independent electrons on a finer mesh, with the empty bands raised by HSE06's shift. Tauc's line is fitted where α is 30,000 to 200,000 per cm, and no gap is given where it ends well below the cells' lowest transitions. The index is at 633 nm, from ε∞ in a finite field, with that spectrum's dispersion.", "check_against_measurements": {"summary": "Against measurements on dense films and bulk glasses of oxides and oxynitrides, this method's mean error, and its root-mean-square error in a change, were: density 1% low and 5% (45 cases); Young's modulus 18% low and 21% (29 cases); index 1% high and 3% (34 cases); dielectric constant κ 3% low and 37% (76 cases); Tauc gap 13% low and 23% (31 cases, and 1 with no value). Over amorphous materials of all sorts, they were 1% high and 2% for 50 bond lengths, and 1% high and 13% for 53 coordination numbers. No formation energy or thermal conductivity was compared.", "properties": {"density": {"bar": "met", "least_change_taken_as_resolved": "12%"}, "Young's modulus": {"bar": "missed, with an error in a change of 21% (23% among films), against a bar of 11% and 64% for predicting no change", "least_change_taken_as_resolved": "26%"}, "refractive index": {"bar": "missed, with an error in a change of 4.1% among films, against a bar of 3.5% and 19% for predicting no change", "least_change_taken_as_resolved": "7%"}, "dielectric constant κ": {"bar": "missed, with an error in a change of 37% (45% among films), against a bar of 15% and 90% for predicting no change", "least_change_taken_as_resolved": "57%"}, "Tauc gap": {"bar": "missed, with an error in a change of 23%, against a bar of 9% and 39% for predicting no change", "least_change_taken_as_resolved": "26%"}, "mean bond length": {"bar": "missed, with an error in a change of 2.7% among films, against a bar of 2% and 22% for predicting no change", "least_change_taken_as_resolved": "4%"}, "mean coordination number": {"bar": "missed, with an error in a change of 13% (15% among films), against a bar of 10% and 69% for predicting no change", "least_change_taken_as_resolved": "17%"}}}, "known_limit": "In the comparison with measurements, five of nine films with much La or Zr had a calculated κ of 1.6 to 1.8 times the measured one, though two of LaLuO₃ had a third too little. So a rise in κ that comes from adding either may not be real.", "atoms_in_the_cell": {"Hf": 16, "O": 68, "Zr": 18}, "density_g_per_cm3": 7.541, "youngs_modulus_gpa": 130.887, "mean_coordination": 6.647, "mean_bond_length_angstrom": 2.126, "formation_energy_ev_per_atom": -3.685, "bulk_modulus_gpa": 104.495, "shear_modulus_gpa": 50.683, "failures": [], "structure_from_the_learned_potential": {"cubic_cell_side_angstrom": 10.729, "positions_angstrom": {"Hf": [[3.286, 6.162, 4.28], [6.322, 8.178, 4.072], [2.288, 10.185, 10.284], [3.749, 10.464, 3.94], [8.878, 2.903, 2.631], [2.273, 7.099, 9.3], [6.711, 10.623, 6.439], [6.1, 4.495, 1.785], [9.476, 0.012, 5.33], [10.077, 10.233, 8.595], [7.995, 1.433, 10.607], [8.866, 6.565, 1.559], [7.016, 4.035, 8.586], [9.241, 5.507, 4.648], [6.721, 2.994, 5.396], [4.031, 8.124, 1.703]], "O": [[9.924, 1.335, 3.537], [1.206, 0.684, 8.754], [4.838, 6.964, 3.328], [5.352, 9.405, 2.727], [6.301, 0.268, 0.243], [2.659, 8.964, 3.261], [4.995, 1.989, 5.628], [1.713, 7.056, 5.098], [7.388, 5.295, 0.354], [4.694, 1.378, 3.003], [7.152, 2.676, 1.594], [0.104, 9.787, 6.646], [3.291, 1.547, 10.218], [2.337, 2.43, 5.869], [2.704, 8.242, 0.162], [0.657, 3.36, 8.348], [1.607, 3.388, 0.474], [5.231, 4.842, 9.288], [0.007, 9.808, 3.941], [9.647, 2.267, 0.837], [0.04, 3.69, 2.846], [10.206, 8.479, 1.788], [4.594, 3.376, 0.957], [10.42, 6.198, 3.003], [4.675, 7.151, 5.858], [7.575, 1.099, 5.038], [7.46, 6.535, 4.896], [8.266, 0.098, 1.921], [3.342, 9.931, 8.634], [8.617, 3.526, 4.7], [6.085, 4.437, 6.745], [7.888, 9.173, 5.197], [6.432, 8.681, 7.324], [9.03, 5.385, 6.72], [5.643, 3.932, 3.771], [0.729, 0.368, 0.57], [2.913, 5.315, 8.311], [4.995, 6.09, 1.034], [10.346, 5.844, 0.335], [7.28, 6.281, 8.401], [3.076, 10.396, 5.947], [5.288, 9.658, 5.191], [4.512, 7.308, 8.721], [6.631, 2.474, 9.657], [8.728, 10.176, 10.215], [3.554, 4.769, 5.75], [7.562, 7.918, 2.436], [9.489, 1.562, 9.066], [0.816, 8.841, 9.279], [0.355, 4.238, 5.649], [8.998, 4.247, 9.02], [10.379, 1.709, 6.031], [3.404, 2.962, 8.122], [2.251, 6.71, 2.458], [2.293, 1.376, 3.66], [2.464, 5.585, 10.725], [5.167, 0.299, 7.597], [9.982, 7.392, 5.294], [8.542, 10.611, 7.253], [8.149, 7.582, 10.569], [9.401, 8.017, 7.986], [8.184, 4.975, 2.718], [0.536, 6.302, 8.335], [2.603, 4.338, 3.372], [7.75, 2.695, 7.177], [3.545, 10.334, 1.209], [2.506, 7.827, 7.357], [5.565, 8.466, 0.268]], "Zr": [[7.952, 7.491, 6.686], [3.26, 1.007, 7.52], [9.413, 6.227, 9.218], [4.298, 8.906, 7.114], [1.977, 4.079, 6.997], [0.471, 2.135, 10.089], [4.656, 5.718, 7.3], [7.335, 9.311, 0.839], [0.746, 2.478, 4.408], [9.66, 3.353, 7.149], [0.721, 7.946, 3.495], [0.566, 7.848, 6.836], [3.428, 3.835, 10.038], [3.835, 2.842, 4.201], [6.057, 6.718, 10.134], [10.193, 10.493, 2.026], [4.723, 1.229, 0.954], [1.255, 5.058, 1.66]]}}, "structure_relaxed_by_dft": {"cubic_cell_side_angstrom": 10.714, "positions_angstrom": {"Hf": [[3.29, 6.158, 4.269], [6.314, 8.15, 4.087], [2.322, 10.204, 10.286], [3.765, 10.452, 3.91], [8.846, 2.871, 2.644], [2.277, 7.122, 9.286], [6.702, 10.616, 6.427], [6.084, 4.508, 1.801], [9.466, 10.704, 5.31], [10.075, 10.211, 8.583], [7.975, 1.429, 10.59], [8.841, 6.541, 1.553], [6.992, 4.019, 8.58], [9.252, 5.484, 4.641], [6.698, 2.997, 5.394], [4.044, 8.095, 1.692]], "O": [[9.918, 1.321, 3.538], [1.213, 0.698, 8.74], [4.865, 6.91, 3.305], [5.359, 9.37, 2.736], [6.311, 0.246, 0.235], [2.677, 8.92, 3.27], [4.974, 1.987, 5.638], [1.701, 7.027, 5.085], [7.371, 5.287, 0.367], [4.705, 1.385, 3.005], [7.118, 2.668, 1.594], [0.11, 9.765, 6.632], [3.299, 1.56, 10.228], [2.319, 2.451, 5.862], [2.715, 8.254, 0.169], [0.63, 3.36, 8.324], [1.586, 3.392, 0.473], [5.219, 4.849, 9.268], [0.005, 9.783, 3.92], [9.628, 2.235, 0.854], [0.002, 3.692, 2.85], [10.195, 8.471, 1.771], [4.576, 3.402, 0.975], [10.402, 6.189, 2.987], [4.658, 7.159, 5.816], [7.561, 1.098, 5.022], [7.454, 6.511, 4.898], [8.243, 0.101, 1.95], [3.326, 9.931, 8.612], [8.6, 3.511, 4.727], [6.076, 4.437, 6.731], [7.893, 9.158, 5.18], [6.426, 8.652, 7.281], [9.018, 5.374, 6.737], [5.629, 3.929, 3.777], [0.749, 0.376, 0.562], [2.918, 5.337, 8.291], [4.973, 6.092, 1.006], [10.329, 5.824, 0.328], [7.266, 6.259, 8.386], [3.07, 10.398, 5.912], [5.286, 9.661, 5.18], [4.51, 7.321, 8.709], [6.58, 2.475, 9.68], [8.758, 10.162, 10.24], [3.549, 4.769, 5.744], [7.556, 7.882, 2.444], [9.462, 1.557, 9.051], [0.835, 8.827, 9.262], [0.332, 4.246, 5.631], [8.965, 4.216, 9.024], [10.362, 1.698, 6.018], [3.372, 2.976, 8.113], [2.265, 6.689, 2.445], [2.299, 1.367, 3.659], [2.443, 5.589, 10.697], [5.154, 0.293, 7.586], [9.959, 7.368, 5.279], [8.536, 10.583, 7.25], [8.146, 7.562, 10.549], [9.4, 8.008, 7.987], [8.171, 4.947, 2.722], [0.553, 6.283, 8.307], [2.568, 4.322, 3.383], [7.703, 2.659, 7.185], [3.575, 10.336, 1.232], [2.511, 7.824, 7.331], [5.568, 8.465, 0.272]], "Zr": [[7.959, 7.464, 6.676], [3.242, 1.019, 7.473], [9.408, 6.199, 9.19], [4.298, 8.912, 7.106], [1.951, 4.113, 6.998], [0.461, 2.142, 10.074], [4.656, 5.73, 7.277], [7.341, 9.29, 0.855], [0.748, 2.484, 4.398], [9.624, 3.313, 7.13], [0.73, 7.938, 3.474], [0.574, 7.824, 6.813], [3.421, 3.855, 10.025], [3.814, 2.84, 4.2], [6.055, 6.727, 10.11], [10.179, 10.488, 2.001], [4.756, 1.262, 0.95], [1.232, 5.057, 1.657]]}}, "run_times": ["melt and quench on the learned potential PET-MAD-S 1.6 (with VASP's single points, to correct its pressure), 6 runs (99 to 102 atoms): 7,047 to 10,570 s each on 4 vCPUs (AMD EPYC).", "r²SCAN+rVV10 relaxation in VASP, 6 runs (99 to 102 atoms): 249 to 470 s each on 16 vCPUs (AMD EPYC, Intel Xeon).", "r²SCAN response to a field in VASP, 4 runs (99 to 102 atoms): 1,124 to 2,109 s each on 16 vCPUs (AMD EPYC, Intel Xeon).", "r²SCAN+rVV10 force constants in VASP, 4 runs (99 to 102 atoms): 477 to 1,053 s each on 16 vCPUs (AMD EPYC, Intel Xeon).", "r²SCAN+rVV10 elastic constants in VASP, 6 runs (99 to 102 atoms): 745 to 2,240 s each on 16 vCPUs (AMD EPYC, Intel Xeon).", "HSE06 levels in VASP, 4 runs (99 to 102 atoms): 198 to 410 s each on 16 vCPUs (AMD EPYC).", "r²SCAN optical spectrum in VASP, 4 runs (99 to 102 atoms): 616 to 945 s each on 16 vCPUs (AMD EPYC)."]}